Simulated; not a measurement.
{"formula": "Ba6Ga2O", "space_group": "P2_1/c", "property": "band gap", "method": {"name": "HSE06, without phonons or spin–orbit coupling", "program": "dft", "known_error": "In our tests HSE06 left no gap in two magnets that are measured to have one of about 1 eV or more."}, "notes": ["The calculation keeps the crystal's symmetry, so it could miss a gap that needs orbitals or charges to order, or atoms to pair.", "The remaining notes are on the crystal's structure and ground state.", "r²SCAN can give a metal moments that are too large, or that the real one lacks, and can choose the wrong order."], "caution": "Some of these results are doubtful; see the notes after them.", "values": {"band_gap_eV": 0.0, "sizes_of_the_largest_moments_within_atomic_spheres_μB": {"Ga": 0.18}}, "structure": {"cell": {"a": 7.72, "b": 8.075, "c": 13.543, "beta": 124.61}, "sites": [["Ba", "4e", 0.1327, 0.0209, 0.2356], ["Ba", "4e", 0.2392, 0.7153, 0.0518], ["Ba", "4e", 0.3389, 0.1908, 0.054], ["Ga", "4e", 0.2729, 0.0652, 0.7483], ["O", "2a", 0, 0, 0]], "relaxed_in": "r²SCAN", "starting_structure": "a calculated one from the Alexandria database"}, "ground_state": {"method": "r²SCAN", "program": "dft", "energy_above_hull_meV_per_atom": 17, "band_gap_eV": 0.0, "magnetic_order": "ferromagnetic", "kind_of_order_is_decided_in_this_method": false}, "notes_on_the_results": {"notes": ["It isn't counted as a half-metal in HSE06: the majority spin has a gap of 0.40 eV, but the Fermi level lies at or beyond its lower edge.", "HSE06's run for the gap ends with other moments than the ground state's: the net moment per formula unit goes from 1.09 to 1.89 μB.", "The remaining notes are on the crystal's structure and ground state.", "The magnetic order is undecided, since no order with opposed spins was tried."]}, "run_times": {"this_property": ["HSE06 single point with band energies (18 atoms, 18 k-points, bands at 12 k-points, spin-polarised): 17 min on 32 vCPUs (AMD EPYC)."]}}